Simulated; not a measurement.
{"formula": "FeWCl5", "space_group": "C2/c", "property": "Bader charges", "method": {"name": "r²SCAN+U+rVV10 (U = 2.5 eV on Fe and 3 eV on W), with Bader's analysis of the density", "program": "our DFT code", "known_error": "In our tests on over 100 crystals, our DFT code's and VASP's mean charges of an element differed by 0.01 e in the median, and by about 0.3 e at most, in perchlorates, where our DFT code's match a calculation with all the electrons."}, "notes": ["Sites are numbered by element in the order of the structure's list, and are given only where an element's atoms differ by 0.05 e or more.", "A Bader charge is not an oxidation state: in a salt it's usually smaller, and in an alloy it also counts how the atoms share the space.", "Our own script averages the atoms' charges, and gives any maximum of the density on a bond between two like atoms of a non-metal or metalloid to those atoms.", "The values leave out spin–orbit coupling.", "The remaining notes are on the crystal's structure and ground state.", "The magnetic orders were compared without spin–orbit coupling, which is strong on W, and can change which is lowest.", "r²SCAN+U+rVV10 can choose the wrong magnetic order, or give one to a crystal that really has none."], "caution": "The crystal's structure or ground state is in some doubt; see the notes after the results.", "values": {"mean_charges_e": {"Fe": 1.35, "W": 1.8, "Cl": -0.63}, "charges_of_unlike_sites_e": {"Cl1": -0.6, "Cl2": -0.63, "Cl3": -0.65, "Cl4": -0.65, "Cl5": -0.63}, "mean_basin_volumes_Å3": {"Fe": 10.9, "W": 14.6, "Cl": 27.4}}, "structure": {"cell": {"a": 6.289, "b": 17.773, "c": 11.828, "beta": 99.97}, "sites": [["Fe", "4e", 0, 0.0437, 0.25], ["Fe", "4e", 0, 0.6577, 0.25], ["W", "4e", 0, 0.2532, 0.25], ["W", "4e", 0, 0.448, 0.25], ["Cl", "8f", 0.1182, 0.3506, 0.1265], ["Cl", "8f", 0.1392, 0.0459, 0.6305], ["Cl", "8f", 0.1229, 0.4502, 0.6324], ["Cl", "8f", 0.1225, 0.1514, 0.1319], ["Cl", "8f", 0.1388, 0.2527, 0.6312]], "relaxed_in": "r²SCAN+U+rVV10 (U = 2.5 eV on Fe and 3 eV on W)", "starting_structure": "a measured one from the Crystallography Open Database"}, "ground_state": {"method": "r²SCAN+U+rVV10", "program": "our DFT code", "energy_above_hull_meV_per_atom": 13, "magnetic_order": "ferrimagnetic"}, "notes_on_the_results": {"notes": ["The remaining notes are on the crystal's structure and ground state.", "Its cell's b ends 6% longer than in the measured structure from which it began, which is beyond the usual error.", "Its opposed Fe and W moments are equal, as in an antiferromagnet, and it counts as ferrimagnetic only because no symmetry relates their sites.", "The gap in r²SCAN+U+rVV10 may be too narrow, but a U on Mo or W can also open a gap in a crystal that is really a metal.", "A U works against bonds between atoms of Mo or W, and favours moments in their place: in our tests with r²SCAN, it removed the pairs of MoO₂'s measured structure, and took the real La₂Mo₂O₇ from 9 to 67 meV per atom above the hull. Here such atoms have moments and lie near enough to bond, so those moments, the structure and any gap may be false, and the crystal may seem more stable than it is."]}, "run_times": {"this_property": ["Our DFT code, r²SCAN+U+rVV10 single point with Bader charges (28 atoms, 72 k-points, spin-polarised): 2.0 min on 16 vCPUs (AMD EPYC)."]}}